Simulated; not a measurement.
{"formula": "CuFeS2", "space_group": "I-42d", "property": "a U for most anions' p and metals' d shells, and the gap", "method": {"name": "ACBN0, starting from the crystal as relaxed in r²SCAN", "program": "Octopus 16.4; Quantum ESPRESSO 7.5", "run_in": "PBEsol+U by ACBN0", "as_run": ["Octopus calculated a U, less its J, for each shell below, from its own orbitals and occupations by ACBN0, self-consistently in PBEsol, starting from the ground state's magnetic order, without spin–orbit coupling and with no atom moved."], "in_general": "ACBN0 gives most anions' p shells and most metals' filled or filling d shells a U, from their Hartree–Fock energy, self-consistently in PBEsol without spin–orbit coupling. Its orbitals aren't orthogonalised, which can change gaps by 1 eV. A magnet starts from its ground state's order, and its orbitals' states aren't searched. On 67 crystals, four magnetic, our tests missed measured gaps by 0.5 eV on average, and by up to 2.4. Octopus calculates the U's and the bands, and Quantum ESPRESSO checks the gap with the same U's. Our own scripts read the gaps from them."}, "notes": ["Octopus calculated a U, less its J, for each shell below, from its own orbitals and occupations by ACBN0, self-consistently in PBEsol, starting from the ground state's magnetic order, without spin–orbit coupling and with no atom moved.", "Hubbard U: Cu 3d 4.00, Fe 3d 1.79 and S 3p 1.98 eV. No other shell gets one. A state counts towards a U by its share on that shell, so the U is smaller, often by half, where the shell's band mixes with another.", "The band edges were sought on the k-mesh, and at the ground state's own edges and nearest valleys."], "values": {"band_gap_by_ACBN0_in_eV": null, "mean_U_of_the_most_electronegative_anion's_p_shell_by_ACBN0_in_eV": null}, "structure": {"cell": {"a": 5.262, "c": 10.398}, "sites": [["Cu", "4a", 0, 0, 0], ["Fe", "4b", 0, 0, 0.5], ["S", "8d", 0.2548, 0.25, 0.125]], "relaxed_in": "r²SCAN", "starting_structure": "a measured one from the Crystallography Open Database"}, "notes_on_the_results": {"notes": ["Warning: ACBN0 is not settled, since Quantum ESPRESSO, which checks each of its gaps with the same U's, couldn't complete that here. So the values below may be far off, and don't count as results.", "Band gap: those U's give 0.62 eV. In plain PBEsol, on the same structure, there is no gap.", "Moments in those shells, with the ground state's in atomic spheres after them: Fe 3d 3.24 (3.36) μB."]}, "run_times": {"this_calculation": ["Octopus, PBEsol ACBN0 self-consistent DFT+U ground state with a second run without U (8 atoms, 4×4×4 k-mesh, 38×32×38 real-space grid, spin-polarised): 73 min on 32 vCPUs (Intel Xeon)."]}}